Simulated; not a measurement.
{"material": "amorphous SiO₂/largely crystalline HfO₂ with an oxide layer of 50% La and 50% Zr, at 3.6×10¹⁴ cations/cm²", "family": "thinner and thicker dipole layers between amorphous silica and largely crystalline hafnia", "design": {"dopant": "La", "codopant": "Zr", "share": 50, "cations": 4}, "added_cations_1e14_per_cm2": {"La": 1.81, "Zr": 1.81}, "method": "Learned potentials made this structure. NEP89 quenched the two films, and PET-MAD relaxed them, and then, with every mass set to 25 u, melted the middle of the stack at 5000 K, held it at 3200 K for 4.5 ps, cooled it to 1400 K in 9 ps and then to 100 K, and relaxed it. r²SCAN at 500 eV (PAW, Γ point, dipole correction) then relaxed it for up to 12 steps, towards 0.12 eV/Å. Atoms tagged 0 stayed where the potentials put them, and those tagged 2 moved as one body. The undoped stacks' and crystalline oxides' values were calculated beforehand in the DFT code, with the same PAW files. A threshold shift is the vacuum step of a blank, which is the same stack with a layer of HfO₂, less this stack's. The blank's layer has as many cations as this one. What HSE06 adds to the blank is taken from a blank with eight. No cell was tested for whether bonds still join the silica to the hafnia.", "check_against_measurements": "At this dose the method failed its check. With La, Al and Y, mean shifts from the blank were 0.165 V off, where predicting no shift gives 0.166, though the three came out in the measured order. From the stack with no layer, which wasn't the check's zero, they were 0.05 V off. The measured values were interpolated or scaled from other doses, and the other elements and quantities are unchecked at this one. Measured with La alone, in other stacks: −55 mV for each 10¹⁴/cm² (Suarez-Segovia et al., IEEE Electron Device Letters), and −0.35 V from a cap of unknown dose (Sato et al., VLSI Symposium 2008). No measured shift was compared for Zr.", "limits": "There is no silicon channel, gate metal or fixed charge, and the layer was put at the interface by hand. The potentials have no explicit long-range electrostatics. PET-MAD's energies favour large dipoles more than r²SCAN's do, so it probably exaggerates differences between layers. The slab's free faces can set its gap. The melt's height is fixed by an assumed volume for each oxide, which the added thickness mostly repeats.", "note": "This is one small glass. Its step scatters from glass to glass by 0.6 to 1.2 V, depending on the layer, so only the mean of many is a prediction. A state's shares are as the DFT code divides it among the atoms, and another division would give other shares.", "zero_of_the_shifts": "The blank only adds HfO₂ to HfO₂, which should shift nothing, yet its vacuum step lies 0.21 ± 0.05 V from that of the stack with no layer, for an unknown cause. So the zero of these shifts is unsure by about that much, and those from the blank were mostly more negative than the measured ones.", "threshold_shift_of_all_cells_V": {"mean": -0.257, "standard_error": 0.071, "cells": 127, "mean_from_the_stack_with_no_layer": -0.046}, "r2SCAN": {"vacuum_step_hafnia_less_silica_eV": -1.01, "slab_gap_eV": 4.069, "highest_filled_state_shares": {"O": 0.94, "Si": 0.0, "Hf": 0.06, "Zr": 0.0, "La": 0.0}, "lowest_empty_state_shares": {"O": 0.45, "Si": 0.0, "Hf": 0.55, "Zr": 0.0, "La": 0.0}, "threshold_shift_V": -0.178, "largest_force_left_eV_per_angstrom": 0.064, "dopants": {"La": {"effective_coordination_number": 4.99, "oxygen_bond_angstrom": 2.416, "share_of_its_oxygens_on_Si": 0.62, "share_of_its_oxygens_on_Hf": 0.69}, "Zr": {"effective_coordination_number": 5.3, "oxygen_bond_angstrom": 2.077, "share_of_its_oxygens_on_Si": 0.5, "share_of_its_oxygens_on_Hf": 0.5}}, "Si_O_Si_bridges": 41, "oxygens_on_one_Si": 14, "O_O_bonds": 0}, "structure_from_the_learned_potentials": {"cell_angstrom": [10.5, 10.5, 28.0], "elements": "O O Si O O O O O O O Si O O O Si Si O O Si Si O O Si Si O O Si O Si Si O Si Si Si Si Si O Si Si O Si O Si O O O O O Si O O O O O O Si O O O O O O O Si O O Si O O O O O O Hf Hf Hf O O O Hf O O O O O Hf O O O Hf Hf Hf O O O Hf O O O O O Hf O O O O O O O Hf O O O O Hf O Hf O O Hf Hf O O O Hf O O O O O Hf O Hf Hf Hf Hf O Hf O O O Hf O Hf Zr O O O La La O O O Zr O", "tags": "10100010110100101111011010000011100011111111101011110000100000100001011122112221211122111112122221211212212122121111121221112222222111121112222111111111111", "positions_angstrom": [[8.929, 0.688, 10.34], [10.096, 2.97, 6.127], [0.355, 10.036, 13.655], [10.276, 7.886, 8.25], [8.275, 9.634, 7.607], [0.673, 5.413, 7.368], [8.169, 5.286, 10.32], [6.567, 9.819, 5.462], [1.175, 6.372, 9.812], [4.64, 0.38, 14.049], [7.968, 6.648, 6.476], [7.482, 7.713, 15.319], [10.433, 0.871, 7.671], [6.603, 4.826, 8.468], [7.654, 6.079, 15.429], [10.237, 1.318, 6.117], [1.813, 2.099, 17.397], [7.214, 1.046, 12.474], [7.729, 1.496, 11.041], [1.441, 5.161, 10.803], [8.426, 7.992, 5.62], [3.955, 2.006, 11.105], [5.172, 2.53, 10.112], [3.906, 7.888, 8.026], [3.475, 6.667, 11.398], [9.047, 0.356, 5.492], [1.273, 0.52, 8.502], [5.052, 3.951, 6.646], [8.095, 9.594, 5.994], [8.754, 8.41, 8.558], [6.442, 1.547, 10.037], [4.732, 7.624, 10.947], [2.417, 2.502, 10.678], [2.573, 0.771, 5.962], [4.541, 2.48, 7.097], [5.128, 10.182, 6.127], [10.346, 9.931, 12.125], [9.392, 1.919, 15.314], [9.897, 9.939, 10.593], [8.883, 8.724, 10.135], [6.562, 5.23, 10.036], [5.133, 8.481, 12.224], [2.95, 6.355, 12.909], [2.509, 4.085, 10.275], [10.499, 4.378, 10.937], [2.347, 10.496, 7.398], [5.069, 2.87, 13.618], [4.578, 6.407, 7.877], [9.166, 4.031, 10.075], [9.031, 1.608, 16.833], [5.947, 6.624, 10.48], [8.457, 2.958, 11.053], [7.896, 7.128, 8.045], [5.435, 1.147, 6.809], [3.135, 2.264, 6.301], [9.962, 4.317, 7.089], [3.467, 4.864, 16.703], [4.354, 2.448, 8.703], [2.32, 7.533, 7.787], [6.473, 6.124, 6.119], [8.878, 5.3, 6.366], [1.109, 0.936, 5.282], [4.215, 8.367, 9.559], [0.96, 6.769, 8.262], [9.624, 3.639, 8.536], [4.681, 8.892, 7.012], [5.628, 5.337, 7.269], [1.818, 1.765, 9.375], [3.78, 10.468, 5.203], [9.768, 0.437, 14.613], [2.808, 3.039, 14.899], [0.733, 9.988, 9.654], [5.742, 5.614, 20.786], [6.997, 2.112, 22.368], [8.151, 5.606, 18.683], [8.46, 2.11, 18.646], [8.466, 5.616, 20.973], [5.743, 2.112, 20.786], [5.705, 0.363, 22.743], [1.436, 7.575, 15.584], [5.704, 7.369, 22.742], [9.769, 0.485, 19.203], [1.714, 2.31, 12.1], [8.513, 5.704, 16.766], [0.45, 3.864, 22.734], [9.582, 7.364, 21.261], [0.047, 8.704, 16.674], [1.392, 4.581, 18.254], [6.981, 3.594, 18.466], [3.312, 8.812, 17.948], [6.418, 1.486, 14.259], [7.0, 9.111, 22.368], [8.184, 2.601, 14.504], [3.218, 2.115, 20.982], [5.746, 9.109, 20.784], [9.58, 3.864, 21.26], [0.451, 0.364, 22.735], [6.928, 7.144, 18.825], [8.467, 9.113, 20.974], [4.152, 3.797, 19.138], [0.125, 2.95, 15.218], [4.33, 7.367, 21.272], [5.253, 9.147, 17.421], [8.147, 7.362, 22.791], [2.892, 3.864, 22.794], [4.028, 7.338, 19.177], [5.704, 3.866, 22.743], [3.932, 0.718, 19.034], [8.145, 3.864, 22.786], [1.742, 9.113, 22.368], [9.36, 3.864, 19.188], [0.45, 7.364, 22.735], [10.449, 8.591, 14.306], [5.439, 2.472, 16.311], [3.027, 5.544, 18.572], [3.973, 5.489, 13.759], [1.962, 1.335, 19.073], [0.493, 5.608, 20.778], [1.798, 0.176, 13.834], [1.744, 5.612, 22.367], [6.999, 5.614, 22.368], [2.055, 7.184, 17.61], [6.818, 0.864, 18.703], [1.677, 9.933, 18.542], [9.581, 0.365, 21.262], [3.215, 9.117, 20.982], [2.891, 0.365, 22.797], [3.216, 5.616, 20.981], [0.49, 2.112, 20.78], [8.147, 0.363, 22.789], [4.331, 0.365, 21.273], [9.584, 7.231, 19.165], [8.705, 9.225, 15.672], [10.253, 9.034, 18.583], [6.641, 9.091, 18.727], [4.332, 3.866, 21.271], [0.959, 5.604, 15.313], [5.385, 2.338, 18.301], [8.425, 5.66, 14.089], [0.492, 9.109, 20.78], [8.463, 2.113, 20.974], [1.744, 2.114, 22.366], [2.89, 7.364, 22.795], [1.604, 3.902, 16.395], [4.69, 4.186, 15.146], [1.581, 5.525, 12.398], [7.105, 10.307, 15.158], [6.18, 5.451, 15.54], [5.03, 8.705, 14.543], [10.078, 4.473, 13.515], [3.074, 8.782, 15.978], [2.518, 7.612, 13.795], [5.69, 3.98, 10.645], [3.177, 1.692, 13.513], [8.354, 9.29, 17.672]]}, "structure_after_r2SCAN": {"cell_angstrom": [10.5, 10.5, 28.0], "elements": "O O Si O O O O O O O Si O O O Si Si O O Si Si O O Si Si O O Si O Si Si O Si Si Si Si Si O Si Si O Si O Si O O O O O Si O O O O O O Si O O O O O O O Si O O Si O O O O O O Hf Hf Hf O O O Hf O O O O O Hf O O O Hf Hf Hf O O O Hf O O O O O Hf O O O O O O O Hf O O O O Hf O Hf O O Hf Hf O O O Hf O O O O O Hf O Hf Hf Hf Hf O Hf O O O Hf O Hf Zr O O O La La O O O Zr O", "tags": "10100010110100101111011010000011100011111111101011110000100000100001011122112221211122111112122221211212212122121111121221112222222111121112222111111111111", "positions_angstrom": [[9.015, 0.675, 10.275], [10.096, 2.97, 6.127], [0.568, 9.769, 13.54], [10.276, 7.886, 8.25], [8.275, 9.634, 7.607], [0.673, 5.413, 7.368], [8.19, 5.245, 10.313], [6.567, 9.819, 5.462], [1.184, 6.366, 9.808], [4.802, 0.146, 14.057], [7.968, 6.648, 6.476], [7.791, 7.368, 15.159], [10.433, 0.871, 7.671], [6.603, 4.826, 8.468], [7.838, 5.729, 15.246], [10.237, 1.318, 6.117], [2.031, 1.786, 17.367], [7.354, 0.854, 12.41], [7.792, 1.431, 11.006], [1.458, 5.133, 10.762], [8.426, 7.992, 5.62], [3.972, 1.961, 11.084], [5.198, 2.512, 10.102], [3.906, 7.888, 8.026], [3.583, 6.542, 11.335], [9.047, 0.356, 5.492], [1.273, 0.52, 8.502], [5.052, 3.951, 6.646], [8.095, 9.594, 5.994], [8.754, 8.41, 8.558], [6.475, 1.536, 10.035], [4.782, 7.583, 10.913], [2.422, 2.484, 10.691], [2.573, 0.771, 5.962], [4.541, 2.48, 7.097], [5.128, 10.182, 6.127], [10.373, 9.778, 12.082], [9.609, 1.572, 15.28], [9.929, 9.889, 10.561], [8.869, 8.708, 10.131], [6.587, 5.208, 10.035], [5.188, 8.408, 12.199], [3.12, 6.085, 12.821], [2.532, 4.055, 10.247], [10.539, 4.325, 10.897], [2.347, 10.496, 7.398], [5.292, 2.58, 13.492], [4.578, 6.407, 7.877], [9.178, 3.994, 10.081], [9.224, 1.143, 16.762], [6.02, 6.632, 10.43], [8.496, 2.907, 11.062], [7.896, 7.128, 8.045], [5.435, 1.147, 6.809], [3.135, 2.264, 6.301], [9.962, 4.317, 7.089], [3.717, 4.522, 16.603], [4.354, 2.448, 8.703], [2.32, 7.533, 7.787], [6.473, 6.124, 6.119], [8.878, 5.3, 6.366], [1.109, 0.936, 5.282], [4.224, 8.357, 9.559], [0.96, 6.769, 8.262], [9.624, 3.639, 8.536], [4.681, 8.892, 7.012], [5.628, 5.337, 7.269], [1.815, 1.749, 9.392], [3.78, 10.468, 5.203], [10.03, 0.125, 14.566], [3.026, 2.69, 14.83], [0.764, 9.945, 9.622], [5.91, 5.149, 20.67], [7.165, 1.647, 22.252], [8.378, 5.162, 18.532], [8.622, 1.644, 18.561], [8.634, 5.151, 20.857], [5.911, 1.647, 20.67], [5.873, -0.102, 22.626], [1.664, 7.269, 15.527], [5.872, 6.904, 22.626], [9.881, 0.022, 19.108], [1.75, 2.29, 12.127], [8.629, 5.26, 16.601], [0.618, 3.399, 22.618], [9.75, 6.899, 21.145], [0.205, 8.297, 16.567], [1.61, 4.319, 18.136], [7.152, 3.153, 18.363], [3.508, 8.506, 17.896], [6.604, 1.205, 14.248], [7.168, 8.646, 22.252], [8.406, 2.263, 14.486], [3.386, 1.65, 20.866], [5.914, 8.644, 20.668], [9.748, 3.399, 21.144], [0.619, -0.102, 22.619], [7.129, 6.675, 18.721], [8.635, 8.648, 20.858], [4.319, 3.336, 19.021], [0.328, 2.616, 15.238], [4.498, 6.902, 21.156], [5.462, 8.68, 17.276], [8.315, 6.897, 22.675], [3.06, 3.399, 22.678], [4.251, 6.953, 19.077], [5.872, 3.401, 22.627], [4.09, 0.199, 18.907], [8.313, 3.399, 22.67], [1.91, 8.648, 22.251], [9.542, 3.398, 19.064], [0.618, 6.899, 22.619], [10.762, 8.301, 14.172], [5.683, 2.154, 16.153], [3.289, 5.176, 18.467], [4.056, 5.006, 13.499], [2.142, 0.927, 18.988], [0.661, 5.143, 20.662], [2.019, -0.089, 13.574], [1.912, 5.147, 22.25], [7.167, 5.149, 22.251], [2.302, 6.857, 17.505], [6.953, 0.439, 18.553], [1.794, 9.552, 18.442], [9.749, -0.1, 21.146], [3.383, 8.652, 20.866], [3.059, -0.1, 22.681], [3.384, 5.151, 20.864], [0.658, 1.647, 20.664], [8.315, -0.102, 22.673], [4.499, -0.1, 21.157], [9.773, 6.769, 19.038], [8.912, 8.91, 15.564], [10.414, 8.593, 18.473], [6.82, 8.607, 18.611], [4.5, 3.401, 21.154], [1.197, 5.276, 15.232], [5.581, 1.936, 18.146], [8.576, 5.252, 13.91], [0.66, 8.644, 20.664], [8.631, 1.648, 20.857], [1.912, 1.648, 22.25], [3.058, 6.899, 22.679], [1.825, 3.586, 16.314], [4.873, 3.898, 14.976], [1.638, 5.472, 12.349], [7.305, 9.982, 15.058], [6.301, 5.248, 15.328], [5.182, 8.466, 14.537], [10.314, 4.102, 13.464], [3.18, 8.625, 15.96], [2.905, 7.281, 13.859], [5.696, 3.967, 10.64], [3.395, 1.44, 13.376], [8.518, 8.857, 17.565]]}, "run_times": ["melt and quench of 2 cells with the learned potential PET-MAD, 64 runs (155 atoms): 3,767 to 5,596 s each on 4 vCPUs (AMD EPYC, Intel Xeon).", "r²SCAN relaxation, 128 runs (155 atoms): 109 to 782 s each on 16 vCPUs (AMD EPYC, Intel Xeon).", "HSE06 single point, 3 runs (155 atoms): 532 to 714 s each on 16 vCPUs (AMD EPYC, Intel Xeon)."]}